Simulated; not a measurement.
{"formula": "Li6CrO5Br", "space_group": "I-4m2", "property": "magnetic ordering temperature, exchange couplings and magnons", "method": {"name": "r²SCAN+U (U = 1 eV on Cr) fit to collinear orders' energies, with a classical Monte Carlo", "program": "The DFT code and UppASD 6.0.2", "known_error": "On oxides and fluorides with a U it was mostly too low, and came within a quarter of the measured ordering temperature for 7 of 9 in our first test but only 1 of 11 in a second, where it gave 0.1 to 2 times the measured one, and it was far too high for a ferromagnetic iodide."}, "notes": ["These values belong to the calculated collinear order, which may well not be the real one, and another order would have others.", "The couplings are from the energies of collinear orders, with the relaxed crystal held. 6 runs were made, in cells of up to 26 atoms. The k-meshes have 64 to 72 points.", "They are fitted to E = −Σ J e·e over pairs of unit vectors, so a positive J favours parallel spins. There are 3 couplings, out to 8.4 Å, which take in those of longer bonds. They have as many terms as there are energies, so nothing tests the fit.", "The Curie–Weiss temperature is much rougher than an ordering temperature, and can have the wrong sign where couplings compete.", "A coupling's neighbours are the number of such pairs that an atom of its first site has, on average.", "With the same couplings, quantum spins S would have mean-field and Curie–Weiss temperatures (S + 1)/S times as large as these classical ones.", "With a U the couplings and magnons may still be too strong. Classical spins order too low, which can hide that in the temperature.", "The remaining notes are on the crystal's structure and ground state.", "r²SCAN+U can choose the wrong magnetic order, or give one to a crystal that really has none.", "With a U, an order of the d orbitals can distort a crystal far more than it really does."], "caution": "The crystal's structure or ground state is in some doubt; see the notes after the results.", "structure": {"cell": {"a": 5.96, "c": 8.413}, "sites": [["Li", "4e", 0, 0, 0.2349], ["Li", "8g", 0.2317, 0.2317, 0], ["Cr", "2c", 0, 0.5, 0.25], ["Br", "2d", 0, 0.5, 0.75], ["O", "2a", 0, 0, 0], ["O", "8i", 0.2706, 0, 0.6308]], "relaxed_in": "r²SCAN+U (U = 1 eV on Cr)", "starting_structure": "a calculated one, made by putting other elements into a structure from the Materials Project or the Crystallography Open Database and relaxing it with the learned potential PET-OMat"}, "values": {"curie_temperature_K": 1.6, "mean_field_temperature_K": 2.4, "curie_weiss_temperature_K": 2.4, "model_keeps_the_order": true, "magnon_bandwidth_meV": 2.7, "spin_wave_stiffness_meV_Å2": 4.5, "exchange_stiffness_pJ_per_m": 0.01, "mean_spins_with_what_they_induce_μB": {"Cr": 1.0}, "chief_couplings": [{"pair": "Cr–Cr", "distance_Å": 5.96, "neighbours": 8, "J_meV": 0.08}, {"pair": "Cr–Cr", "distance_Å": 5.96, "neighbours": 4, "J_meV": -0.06}, {"pair": "Cr–Cr", "distance_Å": 8.41, "neighbours": 2, "J_meV": 0.09}]}, "ground_state": {"method": "r²SCAN+U", "program": "dft", "energy_above_hull_meV_per_atom": 7, "magnetic_order": "ferromagnetic", "kind_of_order_is_decided_in_this_method": false}, "notes_on_the_results": {"notes": ["All of one atom's couplings add up to: Cr +0.62 meV.", "In the model this order is stable against every small turn, so no spiral, canting or other order lies lower.", "The magnons are from linear spin-wave theory without anisotropy. Their stiffness is the geometric mean of three principal values that run from 1.9 to 25 meV Å².", "The remaining notes are on the crystal's structure and ground state.", "The crystal's structure is within 0.1 Å of space group F-43m.", "The crystal's relaxation began in space group F-43m with 13 atoms in the primitive cell, and didn't keep that symmetry.", "The magnetic order is undecided, since the lowest states are too close to rank with confidence.", "The gap depends on the order: in r²SCAN+U and on the same k-points, another state, with opposed spins and no net moment, has a gap that is 0.08 eV wider.", "In our tests on oxides of tetravalent or pentavalent Cr, so narrow a gap in r²SCAN with a U was typically a quarter of HSE06's. So it may be several times too narrow, though the only one that we could set against measurement was too wide."]}, "run_times": {"this_property": ["r²SCAN+U single point, 4 runs (26 atoms, spin-polarised): from 7 s (64 k-points) to 12 s (72 k-points) on 16 vCPUs, summing to 34 s.", "r²SCAN+U single point, 2 runs (26 atoms, 64 k-points, spin-polarised): 12 to 15 s each on 4 vCPUs (AMD EPYC).", "UppASD, classical Heisenberg Monte Carlo temperature scan with the model's ground state and spin waves (1 spin and 7 couplings per cell, supercells of some thousands of spins): 23 s on 16 vCPUs (AMD EPYC).", "Together these used 17 vCPU-minutes."]}}